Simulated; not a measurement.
{"formula": "Ti4RuZn3", "space_group": "P4/mmm", "property": "Bader charges", "method": {"name": "r²SCAN, with Bader's analysis of the density", "program": "our DFT code", "known_error": "In our tests on over 100 crystals, our DFT code's and VASP's mean charges of an element differed by 0.01 e in the median, and by about 0.3 e at most, in perchlorates, where our DFT code's match a calculation with all the electrons."}, "notes": ["Sites are numbered by element in the order of the structure's list, and are given only where an element's atoms differ by 0.05 e or more.", "A Bader charge is not an oxidation state: in a salt it's usually smaller, and in an alloy it also counts how the atoms share the space.", "Our own script averages the atoms' charges, and gives any maximum of the density on a bond between two like atoms of a non-metal or metalloid to those atoms.", "Electrons between the atoms, as in an electride, count as an atom's unless the density has a maximum there."], "caution": "The crystal's structure or ground state is in some doubt; see the notes after the results.", "values": {"mean_charges_e": {"Ti": 1.2, "Ru": -1.65, "Zn": -1.06}, "charges_of_unlike_sites_e": {"Ti1": 1.31, "Ti2": 1.1}, "mean_basin_volumes_Å3": {"Ti": 11.1, "Ru": 21.0, "Zn": 18.2}}, "structure": {"cell": {"a": 3.1, "c": 12.503}, "sites": [["Ti", "2g", 0, 0, 0.1199], ["Ti", "2g", 0, 0, 0.3734], ["Ru", "1c", 0.5, 0.5, 0], ["Zn", "1d", 0.5, 0.5, 0.5], ["Zn", "2h", 0.5, 0.5, 0.2468]], "relaxed_in": "r²SCAN", "starting_structure": "a calculated one from the Alexandria database"}, "ground_state": {"method": "r²SCAN", "program": "our DFT code", "energy_above_hull_meV_per_atom": 35, "magnetic_order": "antiferromagnetic", "kind_of_order_is_decided_in_this_method": false}, "notes_on_the_results": {"notes": ["The remaining notes are on the crystal's structure and ground state.", "The magnetic order is undecided, since the lowest states are too close to rank with confidence. Only some starts reach its moments, and DFT often gives such a metal moments that the real one lacks, so this one's may not be real."]}, "run_times": {"this_property": ["Our DFT code, r²SCAN single point with Bader charges (8 atoms, 726 k-points, spin-polarised): 2.8 min on 4 vCPUs (AMD EPYC)."]}}